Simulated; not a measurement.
{"formula": "K4Au7Ge2", "space_group": "R-3m", "property": "relaxed structure and formation energy", "method": {"name": "r²SCAN", "program": "dft", "known_error": "On alloys and other crystals with few anions or none in our tests, it missed measured formation enthalpies by 0.05 eV per atom and volumes by 1.5% on average. Its competing phases and elements may have used one too. Put on one zero, their energies agreed within 0.13 meV per atom in nine of ten, but about one magnetic run in fifty ended in another state."}, "notes": ["A learned potential took the relaxation's first steps, and DFT finished it. No distortion of lower symmetry was looked for, except any that an order of spins or orbitals brings, so the crystal may be unstable against one.", "The values with spin–orbit coupling rest on a further run, with no atom moved. All the others leave it out.", "The hull is built from a list of measured and predicted phases of these elements, in the same method. Most of those were relaxed by a learned potential and then loosely by DFT, which in a few left the potential's cell as it was.", "In our tests the cohesive energies of 22 transition metals missed by 0.4 eV per atom on average, and a compound carries its elements' errors in proportion.", "The states at the Fermi level are averaged over about 0.1 eV.", "A label such as K1 counts that element's sites, in the structure's order.", "The formation energy is relative to bcc K, fcc Au and diamond Ge.", "Our list of phases has no other structure of this formula, so none was compared."], "structure": {"cell": {"a": 6.511, "c": 28.017}, "sites": [["K", "6c", 0, 0, 0.1894], ["K", "6c", 0, 0, 0.3171], ["Au", "3a", 0, 0, 0], ["Au", "18h", 0.1426, 0.8574, 0.0804], ["Ge", "6c", 0, 0, 0.455]], "relaxed_in": "r²SCAN", "before_relaxation": {"source": "a measured one from the Crystallography Open Database", "space_group": "R-3m", "cell": {"a": 6.411, "c": 27.912}, "sites": [["K", "6c", 0, 0, 0.189], ["K", "6c", 0, 0, 0.3144], ["Au", "3a", 0, 0, 0], ["Au", "18h", 0.1443, 0.8557, 0.0791], ["Ge", "6c", 0, 0, 0.4551]]}}, "values": {"formation_energy_eV_per_atom": -0.374, "energy_above_hull_meV_per_atom": 0, "cohesive_energy_eV_per_atom": 3.08, "band_gap_eV": 0.0, "states_at_fermi_level_per_eV_per_atom": 0.23, "unenhanced_sommerfeld_coefficient_mJ_per_K2_per_mol_of_atoms": 0.55, "density_g_per_cm3": 8.14, "volume_Å3_per_atom": 26.37, "magnetic_order": "none", "formation_energy_with_spin_orbit_eV_per_atom": -0.37, "band_gap_with_spin_orbit_eV": 0.0, "states_at_fermi_level_with_spin_orbit_per_eV_per_atom": 0.23, "dimensions_of_bonding": 3, "is_polar": false, "nearest_neighbours_Å": {"Au–Ge": 2.44, "Au–Au": 2.77, "K–Au": 3.45}, "neighbours": {"K1": "9 Au (3 at 3.45 and 6 at 3.72 Å), 4 K (1 at 3.58 and 3 at 3.97 Å) and 3 Ge at 3.81 Å [3 more Ge at 4.21 Å]", "K2": "12 Au (3 at 3.46, 6 at 3.73 and 3 at 3.79 Å), 4 K (1 at 3.58 and 3 at 3.87 Å) and 1 Ge at 3.87 Å", "Au1": "6 Au at 2.77 Å and 6 K at 3.79 Å [icosahedron]", "Au2": "1 Ge at 2.44 Å, 3 Au (1 at 2.77 and 2 at 2.79 Å) and 6 K at 3.45 to 3.73 Å [2 more Au at 3.72 Å]", "Ge": "3 Au at 2.44 Å, 1 Ge at 2.52 Å and 4 K (3 at 3.81 and 1 at 3.87 Å) [3 more K at 4.21 Å]"}, "lowest_mixture_of_other_formulas": [{"formula": "K4Au8Ge", "space_group": "C2/m", "share_of_atoms": 0.85, "formation_energy_eV_per_atom": -0.376, "structure_is_by_analogy": true}, {"formula": "K3AuGe4", "space_group": "Pmmn", "share_of_atoms": 0.123, "formation_energy_eV_per_atom": -0.316, "structure_is_from": "the Materials Project"}, {"formula": "Ge", "share_of_atoms": 0.027}], "energy_above_that_mixture_meV_per_atom": -16}, "measured": ["Measured at an unlisted temperature: a = 6.411 Å and c = 27.912 Å (Zachwieja, Zeitschrift für anorganische und allgemeine Chemie, 1995; COD 1510586). The relaxed volume is 3.5% larger. In the measured cell, the relaxed fractional coordinates put every atom within 0.08 Å of its measured place.", "Measured: volume 25.47 Å³/atom (diffraction)."], "notes_on_the_results": {"notes": ["The relaxed crystal is itself among the listed phases, one from the Materials Project, and the Materials Project or the COD lists a sample in its space group.", "No lower state came from starting with parallel spins."]}, "run_times": {"relaxation_and_ground_state": ["r²SCAN single point, 4 runs (13 atoms): from 11 s (36 k-points, spin-polarised) to 16 s (108 k-points, spin-polarised, light settings) on 4 vCPUs (AMD EPYC), summing to 51 s.", "r²SCAN single point (13 atoms, 320 k-points): 11 s on 16 vCPUs (AMD EPYC).", "r²SCAN relaxation (13 atoms, 196 k-points, 6 steps): 20 s on 16 vCPUs (AMD EPYC).", "r²SCAN single point with band energies (13 atoms, 196 k-points, bands at 90 k-points): 15 s on 16 vCPUs (AMD EPYC).", "r²SCAN single point with density of states (13 atoms, 64 k-points, 512-point k-mesh for the density of states): 13 s on 16 vCPUs (AMD EPYC).", "r²SCAN+SOC single point with density of states (13 atoms, 64 k-points, 512-point k-mesh for the density of states): 32 s on 16 vCPUs (AMD EPYC).", "Together these used 28 vCPU-minutes."]}}